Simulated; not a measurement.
{"formula": "AlTi4N3", "space_group": "P6_3/mmc", "property": "the optical frequencies, with the atoms that move in each", "method": {"name": "lattice dynamics at Γ, starting from the crystal as relaxed in optB88-vdW", "program": "VASP 6.6.1", "run_in": "optB88-vdW", "as_run": ["VASP calculated the vibrations at Γ from displacements in optB88-vdW, for the relaxed crystal."], "in_general": "The harmonic frequencies at the zone centre of the primitive cell are calculated in the ground state's own method and magnetic order, for a metal or an insulator. They leave out the longitudinal shift, anharmonicity and the rest of the zone, so they can't show that a crystal is stable. Against 15 or more crystals' measurements, r²SCAN's and HSE06's highest frequency was typically 2 or 3% off, more if soft. Our DFT code gives the force constants, or VASP the forces on displaced atoms, from which our own scripts take them. The scripts impose the crystal's symmetry and the acoustic sum rule, and find the modes."}, "notes": ["VASP calculated the vibrations at Γ from displacements in optB88-vdW, for the relaxed crystal."], "values": {"lowest_optical_vibration_at_Γ_in_cm⁻¹": 67, "highest_vibration_at_Γ_without_the_longitudinal_shift_in_cm⁻¹": 602}, "structure": {"cell": {"a": 2.991, "c": 23.409}, "sites": [["Al", "2c", "1/3", "2/3", 0.25], ["Ti", "4e", 0, 0, 0.1544], ["Ti", "4f", "1/3", "2/3", 0.0538], ["N", "2a", 0, 0, 0], ["N", "4f", "1/3", "2/3", 0.6056]], "relaxed_in": "optB88-vdW", "starting_structure": "a measured one from the Crystallography Open Database"}, "notes_on_the_results": {"notes": ["Optical vibrations at Γ in cm⁻¹, each with the element that has the largest share of its kinetic energy: 67 (×2, 82% Ti), 97 (×2, 61% Ti), 102 (81% Ti), 139 (×2, 88% Ti), 153 (66% Ti), 157 (×2, 68% Al), 180 (×2, 64% Al), 207 (×2, 97% Ti), 211 (×2, 76% Ti), 220 (88% Ti), 230 (×2, 100% Ti), 230 (×2, 94% Ti), 272 (51% Al), 327 (62% Al), 339 (96% Ti), 370 (60% Ti), 394 (100% Ti), 402 (88% Ti), 495 (×2, 89% N), 495 (×2, 89% N), 550 (82% N), 551 (83% N), 563 (88% N), 565 (88% N), 569 (×2, 89% N), 570 (×2, 89% N), 580 (×2, 88% N), 582 (×2, 88% N), 594 (94% N), 602 (95% N).", "Each element's frequency in cm⁻¹, if one of its atoms moved in every primitive cell, all in step, with the other atoms held, as a root mean square over sites and directions: Al 220, Ti 266 and N 526. That leaves out the forces between an atom and its own copies, the nearest 3.0 Å away, so an atom that moved alone could be far faster. The root mean square of all the frequencies at Γ, with the three acoustic ones as zero, is 381 cm⁻¹."]}, "run_times": {"this_calculation": ["VASP, optB88-vdW forces in one displaced cell for Γ phonons, 12 runs (16 atoms, 867 k-points): 6.6 to 99 min each on 16 vCPUs, summing to 5.1 h."]}}